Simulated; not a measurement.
{"formula": "Ho(SO4)(OH)", "space_group": "P2_1/c", "property": "band gap", "method": {"name": "HSE06, without phonons or spin–orbit coupling", "program": "our DFT code"}, "notes": ["Real 4f levels can lie within the gap, and absorb light below it.", "The remaining notes are on the crystal's structure and ground state.", "Ho is calculated as trivalent, with its 4f electrons held in the core, so their moment and levels are left out. Its PAW file is pslibrary's, regenerated with an added f projector that was set by agreement with VASP."], "values": {"band_gap_eV": 7.69, "gap_type": "direct", "valence_top_at": "Γ", "conduction_bottom_at": "Γ", "least_direct_gap_eV": 7.69}, "structure": {"cell": {"a": 7.923, "b": 10.897, "c": 10.915, "beta": 132.4}, "sites": [["Ho", "4e", 0.2123, 0.4378, 0.3723], ["Ho", "4e", 0.2777, 0.5745, 0.0899], ["H", "4e", 0.0441, 0.1193, 0.38], ["H", "4e", 0.4487, 0.5869, 0.6423], ["S", "4e", 0.1341, 0.17, 0.1351], ["S", "4e", 0.4104, 0.6916, 0.8667], ["O", "4e", 0.0302, 0.5446, 0.1301], ["O", "4e", 0.0491, 0.5941, 0.4018], ["O", "4e", 0.0982, 0.2003, 0.6583], ["O", "4e", 0.124, 0.1708, 0.9956], ["O", "4e", 0.2314, 0.6276, 0.8518], ["O", "4e", 0.3176, 0.74, 0.7051], ["O", "4e", 0.3561, 0.1237, 0.2842], ["O", "4e", 0.4053, 0.1049, 0.5727], ["O", "4e", 0.4855, 0.0117, 0.8573], ["O", "4e", 0.4971, 0.7057, 0.4831]], "relaxed_in": "r²SCAN", "starting_structure": "a measured one from the Crystallography Open Database"}, "ground_state": {"method": "r²SCAN", "program": "our DFT code", "energy_above_hull_meV_per_atom": 0, "band_gap_eV": 6.44, "magnetic_order_without_4f_moments": "none"}, "notes_on_the_results": {"on_the_method": {"known_error": "In our tests on 19 crystals other than halides to which it gave over 6 eV, HSE06 missed the measured gap, mostly an edge of absorption, by 0.65 eV on average, and was usually too narrow."}}, "run_times": {"this_property": ["Our DFT code, HSE06 single point with band energies (64 atoms, 8 k-points, bands at 6 k-points): 6.3 min on 32 vCPUs (AMD EPYC)."]}}